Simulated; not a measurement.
{"step": "SiHCl3* → SiHCl2* + Cl*", "covered_by": "Ti*, 24 in the cell, or 17.6 a nm²", "face": "C54-TiSi₂(111)", "about": "Part of a network of reactions for the thermal atomic layer deposition of TiSi2 on itself. The slab was cut from the crystal at rev-vdW-DF2's lattice (a = 4.805, b = 8.267, c = 8.541 Å), and is 6.9 Å thick, with its lowest 42% of atoms held and Si outermost. In rev-vdW-DF2 it had the lowest surface energy of 26 endings of 9 low-index faces that aren't polar, each in its smallest cell, at chemical potentials midway between those of the film's equilibria with its two neighbouring solids. In rev-vdW-DF2's tests of this slab with Cl, CO and an adatom, a finer k-mesh than the energies' moved an energy of adsorption by up to 0.01 eV (1.1%), a wider cell (where the site was the same) by 0.006 eV (0.5%), and more held layers by 0.04 eV (3.5%), where the percentages are of those energies' mean size. The film is taken to be this form of the crystal, though it may grow in another, or be amorphous.", "method": "Plane-wave PAW DFT in our DFT code. rev-vdW-DF2 made the structures and vibrations, from starts that learned potentials proposed, and r²SCAN+rVV10, optB88-vdW and RPBE are single points on those structures. optB88-vdW is close kin to rev-vdW-DF2, so their agreement shows little. RPBE has no dispersion, so it binds large fragments too weakly, to the slab and to each other. A star marks what is adsorbed. Energies are electronic, with no zero-point energy unless they say so. PET-MAD ran with D3 dispersion. The slab is Ti24Si48, with its lowest 30 atoms held, in a cell of 1.36 nm² by 27.5 Å, with a dipole correction. Its k-mesh is 2×2 shifted for structures and 3×3 for energies, which are extrapolated from a Gaussian smearing of 0.2 eV. Each energy had a search for lower electronic states. rev-vdW-DF2's also tested for a magnet, and the other methods have spin only where it found one. In a bond or a structure the slab's atoms are marked (s) and the layer's (l), and z is from the slab's highest atom under the layer alone. Atoms count as bonded within 1.22 times the sum of their covalent radii plus 0.1 Å, and hollows of different stacking aren't told apart. Wavenumbers are with the slab held still, so by the reduced mass the stretch of a bond to one of its atoms is too low, by up to about half where that atom is much the lighter. The layer is held still too, so the stretch of a heavy atom's bond to one of its light atoms can be several times too low. The layer serves as the surface. Its atoms stay near their places in the lowest arrangement found in which all touch the slab, and none of the slab's moves by over about 1.8 Å. Each energy is taken against that layer alone. Whatever the equation names is added to the whole layer. Whether such a layer would form, or last at a process's temperature, isn't tested here. Each reactant and product is at its lowest found, in a cell of its own with the whole layer. But SiHCl3* was sought by landing the free molecule, so a lower form may lie behind a barrier. A path may pass through such a form, and the values still count from the given one.", "the_layer_alone_in_rev-vdW-DF2": {"copies_by_their_bonds": {"Ti to 2 Si": 6, "Ti to 1 Si": 6, "Ti to 4 Si and 2 Ti": 6, "Ti to 3 Si and 1 Ti": 6}, "contacts_of_bonding_length_between_copies": {"Ti–Ti": 78}, "it_rebuilds_the_face": "It moves atoms of the slab by up to about 0.9 Å."}, "search": "The learned potential PET-MAD began 18 scans and 40 guesses with the bonds half made, and refined the lowest. DFT tried 2 of its lowest paths, and a lower one may exist. Moves between sites are taken to be faster than the step.", "known_errors": ["Against 15 barriers of small molecules on Ru, Rh, Ir and NiAl, derived from measurements (three are those of functionals that match molecular beams, one of them RPBE), the mean absolute error was 0.41 eV (46% of the mean size) in rev-vdW-DF2, 0.50 (55%) in r²SCAN+rVV10, 0.35 (39%) in optB88-vdW and 0.16 (18%) in RPBE. On average rev-vdW-DF2 put the 7 from the gas 0.56 eV (77%) too low, the 5 splittings on the surface 0.29 eV (31%) too low and the 3 recombinations 0.28 eV (22%) too high. In rev-vdW-DF2, 29 differences between them of over 0.2 eV (0.87 on average) were 58% off, and 86% had the right sign. So rev-vdW-DF2 missed our pass mark (0.2 eV and 25%, with differences under 50% off and 85% right in sign). RPBE met it. Trends between faces are barely tested. No measured case had a halogen, a precursor or a large ligand, or was on Mo or a silicide.", "That check is of clean faces. Among spectators only two values were checked, water's binding among O on Ru and CO's barrier to burning among O on Rh (with 0.44 of a layer, against the measured 0.5), and the mean absolute error was 0.18 eV (20% of the mean size) in rev-vdW-DF2, 0.33 (37%) in r²SCAN+rVV10, 0.18 (21%) in optB88-vdW and 0.27 (30%) in RPBE. These are too few for a pass.", "A lower arrangement may exist. A fragment that is no step's reactant has seldom had such a start.", "Of 161 random states and tops on covered faces, a search twice as long from another seed found one lower by over 0.1 eV for 29 (18%), by 1.12 eV at most, and only a higher one for 25. It found one for 1 of the 2 that had none.", "In 14 random cases with no spin in the narrower cells, VASP's r²SCAN+rVV10 gave the saddles' heights over their two ends within 0.008 eV of this program's on average (1.0% of their mean size), and 0.04 eV at worst."], "outcome": "On the lowest proposed path DFT couldn't converge this step's saddle, so the barrier is only an estimate, which may be too high or too low. The top is no stationary point: DFT relaxed it with its reacting coordinates held where PET-MAD's path was highest, and with springs on any other bond within the adsorbate that was about to part. ", "top_above_the_free_molecule_eV": {"clean": {"r²SCAN+rVV10": 0.35, "RPBE": 1.21}}, "in_rev-vdW-DF2": {"apart": {"Cl*": "Cl to 2 Ti"}, "at_the_top": {"bonds_to_the_slab_Å": {"Cl4–Ti(l)": [2.74], "Cl5–Ti(l)": [2.83]}, "own_bonds_Å": {"Cl1–Si2": 2.04, "Si2–H3": 1.48, "Si2–Cl4": 2.09, "Si2–Cl5": 2.09}, "bader_charge_e": -0.25, "bader_charges_e": {"Cl1": -0.73, "Si2": 2.71, "H3": -0.61, "Cl4": -0.81, "Cl5": -0.82}, "work_function_eV": {"the_layer_alone": 3.52, "with_it": 3.08}, "moment_of_the_cell_μB": {"the_layer_alone": 4.54, "with_it": 0.76}, "wavenumbers_cm-1": "11i 16 32 35 51 69 132 156 214 396 477 554 658 731 2199", "sum_of_the_atoms_moments_without_their_signs_μB": {"about": "Some moments are opposed, so a change in the cell's moment may be one of their order.", "the_layer_alone": 5.0, "with_it": 4.5}, "structure_Å": "Cl1 0.00 0.00 7.37; Si2 0.84 1.27 6.00; H3 1.61 2.34 6.67; Cl4 2.06 0.22 4.68; Cl5 -0.60 2.10 4.74; Ti(l) 0.77 1.14 2.45"}}, "notes": ["SiHCl3* has no energy on this layer, as no state was found in which both stay whole.", "SiHCl2* has no energy on this layer, as no state was found in which both stay whole.", "Past the top further bonds part, to give SiH* + 3 Cl*, so the path doesn't end at the equation's products."], "doubts": ["Some of these results are doubtful; see the notes after them."], "notes_on_the_results": {"doubts": ["Cl* had the program's warning on its electronic state: changed order.", "The top had the program's warning on its electronic state: changed order."]}, "run_times": ["a search for a fragment's layers with the learned potential PET-MAD (104 atoms): 3,936 s on 16 vCPUs (AMD EPYC).", "anneals by molecular dynamics, and relaxations with a learned potential, and not DFT (96 atoms): 111 s on one shared H100.", "relaxations with a learned potential, and not DFT (96 atoms): 1 s on one shared H100.", "rev-vdW-DF2 relaxation of a slab in our DFT code, 4 runs (96 atoms): 233 to 412 s each on 16 vCPUs (AMD EPYC).", "rev-vdW-DF2 single point on a slab in our DFT code, with a search for lower electronic states, 3 runs (96 atoms): 186 to 1,286 s each on 16 vCPUs (AMD EPYC).", "a search for a fragment's poses with the learned potential PET-MAD (101 atoms): 835 s on 16 vCPUs (Intel Xeon).", "a search for a step's saddles with the learned potential PET-MAD (101 atoms): 2,762 s on 16 vCPUs (Intel Xeon).", "rev-vdW-DF2 search for a saddle and its ends in our DFT code, with the learned potential PET-MAD choosing the steps (101 atoms): 17,619 s on 16 vCPUs (Intel Xeon).", "r²SCAN+rVV10 single point on a slab in our DFT code, with a search for lower electronic states (96 atoms): 538 s on 16 vCPUs (AMD EPYC).", "optB88-vdW single point on a slab in our DFT code, with a search for lower electronic states (96 atoms): 367 s on 16 vCPUs (AMD EPYC).", "RPBE single point on a slab in our DFT code, with a search for lower electronic states (96 atoms): 251 s on 16 vCPUs (AMD EPYC).", "rev-vdW-DF2 single point on a slab in our DFT code, with a search for lower electronic states (101 atoms): 843 s on 32 vCPUs (AMD EPYC).", "r²SCAN+rVV10 single point on a slab in our DFT code, with a search for lower electronic states (101 atoms): 687 s on 32 vCPUs (Intel Xeon).", "optB88-vdW single point on a slab in our DFT code, with a search for lower electronic states (101 atoms): 218 s on 32 vCPUs (AMD EPYC).", "RPBE single point on a slab in our DFT code, with a search for lower electronic states (101 atoms): 246 s on 32 vCPUs (AMD EPYC).", "rev-vdW-DF2 force constants of an adsorbate by finite differences in our DFT code (101 atoms): 1,287 s on 16 vCPUs (AMD EPYC)."]}